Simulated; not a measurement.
{"material": "amorphous Si₅₆Zr₂₄Al₂₀ oxynitride with 50% N", "nominal_atomic_percent": {"Al": 7.94, "N": 30.16, "O": 30.16, "Si": 22.22, "Zr": 9.52}, "how_its_cells_were_made": "The learned potential PET-MAD-S 1.6 cooled 6 melts of about 99 atoms (starting temperature 3900 to 4200 K) at 85 to 92 K/ps, with its pressure corrected to DFT's, to 45% of their starting temperature, and then to 300 K in a few ps. VASP, in r²SCAN+rVV10 without spin, then relaxed each glass's atoms and volume at 0 K. Springs kept the hot anions from pairing. So fast a quench leaves more disorder than a real glass has, and the composition may really crystallise or unmix.", "cell": "Number 2 of 6. One cell's values scatter about the glass's.", "atoms_in_the_cell": {"Al": 8, "N": 30, "O": 31, "Si": 22, "Zr": 10}, "structure": {"method": "A learned potential's quench, last relaxed in r²SCAN+rVV10 by our DFT code.", "cubic_cell_side_angstrom": 10.656, "positions_angstrom": {"Al": [[0.24, 10.23, 5.51], [2.49, 8.65, 6.76], [6.16, 9.28, 8.34], [5.8, 9.68, 0.27], [1.34, 3.71, 3.31], [6.96, 1.66, 2.03], [6.87, 1.68, 9.43], [2.34, 0.24, 1.32]], "N": [[4.53, 8.99, 9.74], [2.93, 7.24, 7.86], [9.04, 7.06, 6.2], [7.62, 4.68, 9.14], [0.37, 2.63, 7.34], [3.26, 0.72, 10.31], [3.04, 2.17, 6.98], [9.06, 4.2, 6.38], [7.73, 9.83, 4.6], [1.68, 5.79, 9.78], [3.27, 10.11, 7.56], [9.5, 0.62, 6.3], [0.57, 0.44, 0.79], [5.14, 3.56, 5.85], [9.87, 3.76, 0.36], [0.81, 5.71, 6.92], [8.89, 4.92, 4.0], [1.69, 0.66, 5.6], [7.29, 1.96, 5.49], [3.06, 3.98, 2.8], [2.96, 9.57, 2.42], [2.63, 6.74, 3.34], [4.65, 0.73, 5.26], [8.53, 2.26, 8.56], [5.11, 6.24, 9.04], [5.39, 2.71, 8.47], [6.85, 5.55, 6.05], [5.17, 5.49, 3.65], [5.54, 2.2, 3.24], [4.27, 6.35, 1.31]], "O": [[1.72, 3.19, 10.4], [1.12, 3.4, 5.05], [4.91, 8.49, 3.54], [3.19, 1.42, 2.39], [0.54, 5.16, 2.57], [10.34, 9.92, 3.91], [5.44, 8.17, 7.01], [4.68, 3.01, 0.84], [7.04, 5.53, 1.38], [8.79, 8.66, 2.19], [4.32, 6.01, 6.18], [9.18, 6.57, 0.6], [10.27, 4.45, 8.84], [2.9, 8.78, 5.08], [0.53, 7.68, 1.87], [7.05, 10.11, 6.98], [0.67, 8.61, 6.49], [7.59, 2.0, 0.37], [7.33, 7.24, 4.05], [6.49, 8.13, 0.76], [9.97, 8.92, 10.44], [6.51, 10.63, 9.54], [8.18, 2.97, 2.6], [8.48, 0.57, 2.46], [0.05, 2.52, 2.95], [0.3, 7.01, 4.46], [5.9, 0.13, 1.66], [1.79, 9.29, 9.71], [3.18, 4.43, 7.99], [7.34, 8.01, 8.76], [10.5, 0.3, 8.8]], "Si": [[3.74, 5.56, 2.73], [2.09, 5.79, 8.1], [1.53, 2.25, 6.16], [4.59, 6.86, 7.54], [9.86, 1.41, 7.79], [4.21, 3.3, 7.29], [7.85, 0.34, 5.86], [4.14, 2.77, 2.36], [9.79, 7.98, 1.09], [3.3, 0.59, 6.31], [10.52, 4.27, 7.18], [0.72, 4.43, 10.2], [5.38, 5.21, 5.25], [3.26, 10.03, 9.26], [0.39, 10.09, 10.08], [8.46, 5.6, 5.49], [8.89, 3.7, 9.56], [5.63, 2.11, 4.97], [8.85, 9.83, 3.31], [0.06, 7.1, 6.06], [0.98, 6.66, 3.05], [3.23, 8.33, 3.56]], "Zr": [[4.6, 10.61, 3.26], [9.13, 2.94, 4.48], [6.97, 6.53, 9.96], [6.11, 7.03, 2.48], [7.09, 3.8, 7.32], [8.81, 4.94, 1.95], [3.6, 7.06, 10.26], [3.59, 2.62, 9.9], [7.25, 8.11, 5.8], [9.8, 1.76, 1.34]]}}, "density": {"method": "The volume that VASP's r²SCAN+rVV10 gave after the learned potential's quench.", "known_error": "It was 4% from the measured density (root mean square) in 45 oxide glasses and dense films.", "g_per_cm3": 3.65}, "thermal_conductivity": {"method": "Calculated by the harmonic theory of Allen and Feldman, in r²SCAN+rVV10 without spin, by our plane-wave PAW DFT code. That relaxed the cell's atoms again at its volume, to 0.003 eV/Å, and found its force constants by perturbation theory, at 500 eV and Γ. They were interpolated to 4×4×4 wavevectors, with the long-ranged forces of the Born charges. A mode's diffusivity sums its couplings to the others by the heat flux, and we gave that sum's delta function a Gaussian's standard deviation of 1.5 meV, which is four spacings of the lower half of the modes. The modes have Bose–Einstein statistics, and the structure is frozen at every temperature. Anharmonicity, the long free paths of sound waves, any electrons' heat and a film's interfaces are left out.", "known_error": "It usually reads low, and it failed its check on films. For about 55 bulk oxide glasses at room temperature, it gave a median 0.8 of the measured value, and 0.65 to 1.1 for eight in ten. About a quarter of those were measured as diffusivities, which we multiplied by our own heat capacities. For 19 oxide and nitride films the median was 0.8 too, but that range was 0.5 to 1.6, and it predicted the changes between one laboratory's films no better than assuming none. In–Zn and In–Ga–Zn oxides read 0.45 to 0.75, and no oxide of Hf or Zr could be checked. Other temperatures are nearly unchecked, and the cold values can be much lower still, as Si₃N₄'s was at 100 K.", "at_300_k_w_per_m_k": 0.997, "along_x_y_and_z_at_300_k_w_per_m_k": [0.994, 1.02, 0.979], "by_temperature_w_per_m_k": {"100 K": 0.42, "150 K": 0.629, "200 K": 0.788, "250 K": 0.907, "300 K": 0.997, "400 K": 1.12, "500 K": 1.19, "600 K": 1.24}}, "dielectric_response": {"method": "Perturbation theory in r²SCAN+rVV10 by our DFT code, on a shifted 2×2×2 mesh, with the ions' part from the harmonic modes at Γ. One soft mode can dominate that part in a cell.", "known_error": "These weren't themselves checked against measurements. In 356 oxide cells both constants were a median 2% above those of a method in VASP, whose static constant erred by about 25% against measured oxides. That one was 1.6 to 1.8 times too high for five of nine films with much La or Zr, and only 0.4 to 0.6 of the four highest measured constants, those of Nb₂O₅, SrTa₂O₆, LaLuO₃ and a bismuth borate.", "electronic_dielectric_constant": 4.01, "static_dielectric_constant": 10.8, "mean_born_charges_e": {"Al": 2.96, "N": -2.51, "O": -2.13, "Si": 3.3, "Zr": 4.51}}, "run_times": ["r²SCAN+rVV10 relaxation, perturbation theory with a field and Allen–Feldman sums in our DFT code (101 atoms): 434 s on 16 vCPUs (AMD EPYC)."]}